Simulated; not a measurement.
{"material": "amorphous Ni₇₀W₃₀", "nominal_atomic_percent": {"Ni": 70.0, "W": 30.0}, "how_its_cells_were_made": "The learned potential PET-MAD-S 1.6 cooled 6 melts of about 100 atoms (starting temperature 2100 to 2200 K) at 16 to 150 K/ps, with its pressure corrected to DFT's, to 45% of their starting temperature, and then to 300 K in a few ps. VASP, in r²SCAN at one k-point, without spin, then relaxed each glass's atoms and volume at 0 K. So fast a quench leaves more disorder than a real glass has, and the composition may really crystallise or unmix.", "cell": "Number 3 of 6. One cell's values scatter about the glass's.", "atoms_in_the_cell": {"Ni": 70, "W": 30}, "structure": {"method": "A learned potential's quench, relaxed in r²SCAN by VASP.", "cubic_cell_side_angstrom": 10.677, "positions_angstrom": {"Ni": [[2.23, 8.87, 9.94], [5.81, 7.95, 8.22], [2.01, 10.42, 5.14], [3.33, 2.52, 3.14], [7.25, 0.19, 4.03], [2.76, 2.92, 7.84], [1.12, 9.3, 3.07], [5.16, 2.9, 7.97], [2.56, 1.76, 1.07], [5.3, 6.63, 6.43], [9.4, 6.87, 9.56], [7.92, 5.1, 8.17], [8.1, 8.78, 8.2], [3.08, 0.02, 2.66], [1.24, 4.04, 6.46], [8.71, 6.62, 1.38], [9.32, 4.03, 9.63], [6.29, 9.47, 10.13], [9.74, 0.2, 0.57], [4.07, 4.32, 9.45], [10.04, 7.7, 7.14], [8.63, 8.9, 5.15], [2.01, 5.16, 8.64], [8.87, 4.18, 1.29], [8.02, 0.14, 9.53], [3.91, 1.89, 9.64], [6.78, 4.13, 10.25], [6.42, 4.05, 6.44], [9.59, 3.03, 7.15], [6.07, 1.61, 10.52], [8.56, 4.77, 5.82], [5.66, 5.53, 8.43], [8.14, 2.37, 5.3], [6.38, 7.64, 1.33], [9.87, 1.33, 8.93], [8.38, 2.13, 0.08], [5.27, 1.16, 2.21], [0.64, 8.41, 5.19], [0.97, 7.2, 8.93], [1.34, 10.37, 0.87], [6.19, 5.44, 4.59], [0.87, 3.45, 2.39], [0.66, 3.23, 8.78], [1.86, 2.14, 4.98], [8.49, 8.76, 0.35], [5.26, 9.42, 2.34], [4.27, 6.79, 2.3], [10.26, 5.35, 2.95], [3.74, 5.03, 7.0], [10.08, 10.0, 6.87], [10.02, 7.74, 3.26], [4.45, 4.59, 3.28], [6.08, 1.58, 6.17], [9.51, 10.07, 2.81], [8.18, 6.56, 4.02], [2.16, 3.71, 10.58], [4.48, 8.02, 10.55], [8.1, 4.13, 3.61], [2.8, 8.53, 1.54], [2.01, 4.59, 4.32], [10.49, 6.1, 5.21], [3.41, 8.6, 3.81], [5.09, 5.76, 0.29], [8.16, 0.58, 6.96], [6.88, 2.92, 1.7], [5.98, 0.52, 8.35], [2.6, 4.85, 1.95], [3.7, 6.37, 4.72], [3.44, 7.17, 8.39], [7.72, 8.65, 2.84]], "W": [[0.83, 1.34, 7.03], [7.36, 0.09, 1.41], [10.35, 9.41, 9.33], [1.89, 6.61, 6.44], [1.67, 6.82, 3.2], [3.7, 0.88, 6.89], [0.89, 1.07, 2.91], [4.15, 9.67, 8.63], [1.66, 9.23, 7.48], [7.51, 2.51, 8.38], [0.13, 2.35, 0.36], [3.84, 8.67, 6.16], [10.34, 5.37, 7.74], [7.72, 6.95, 6.49], [6.33, 9.66, 6.36], [9.03, 1.98, 2.7], [10.39, 3.39, 4.64], [4.04, 3.26, 5.48], [4.07, 10.53, 0.39], [4.6, 0.23, 4.52], [1.83, 0.74, 9.34], [9.86, 0.63, 4.89], [6.04, 2.71, 3.98], [4.54, 3.36, 1.0], [0.32, 8.02, 0.9], [0.25, 5.35, 0.46], [6.58, 5.37, 2.15], [2.58, 6.43, 0.1], [5.94, 8.01, 4.36], [7.08, 6.83, 9.9]]}}, "density": {"method": "The volume that VASP's r²SCAN gave after the learned potential's quench.", "known_error": "Against 31 measured amorphous metals it was 3% high on average, and its root-mean-square error in a change was 9%.", "g_per_cm3": 13.1}, "resistivity": {"method": "Calculated by the Kubo–Greenwood formula, in r²SCAN without spin, by our plane-wave PAW DFT code, at 500 eV on a shifted 3×3×3 mesh. The formula's delta function is broadened to a half-width of 0.1 eV at 1/e of its height. The conductivity is averaged over the axes. The structure is VASP's relaxed one, with no thermal motion, so the temperature enters only by the Fermi function. Spin–orbit coupling, localisation beyond the cell, and a real sample's impurities, voids and surfaces are left out.", "known_error": "It narrowly missed our bar on 93 measured amorphous metals with under 40% of Mn, Fe and Co. It was about 10% low on average, and the root-mean-square error of the logarithm was 26% (32% among films), against 53% for one constant. By a split made afterwards, the 71 that are based on transition metals give 21% against 28%, with 83% of clearly different pairs in the right order, where our bar is 85%. All ten that measure over 300 µΩ cm came out at 0.4 to 0.7 of that. Only one of the 93 held nitrogen, and none was a boride or phosphide of an early transition metal.", "cautions": ["Some of these results are doubtful; see the notes after them."], "at_300_k_microohm_cm": 134.0, "at_other_broadenings_microohm_cm": {"0.05 eV": 142.0, "0.2 eV": 129.0, "0.4 eV": 128.0}, "notes_on_the_results": {"cautions": ["In this cell, Bragg reflections are stronger than in most of our glasses, and such partial order can lower the resistivity.", "Among the checked alloys that were calculated at 100 to 200 µΩ cm, one constant did as well as this method (22%), so a small difference from another such alloy may not be real."]}}, "density_of_states": {"method": "Our sums over the same levels, in r²SCAN without spin, by our plane-wave PAW DFT code, each broadened by exp(−x²/s²) with s = 0.15 eV, and counting both spins.", "known_error": "It wasn't checked against measurements. A measured Sommerfeld coefficient is larger than the bare one, by the electrons' coupling to vibrations and spins.", "at_the_fermi_level_per_ev_and_atom": 0.89}, "run_times": ["r²SCAN ground state and Kubo–Greenwood sums in our DFT code (100 atoms): 314 s on 16 vCPUs (AMD EPYC)."]}